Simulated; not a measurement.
{"property": "migration barrier of a dopant or an impurity", "host": "TiO2", "host_structure": "rutile", "guest": "S", "defect": "interstitial S", "charge": 2, "unpaired_electrons": 0, "choice_of_charge": "A rough first look in r²SCAN tried the charges +2, 0 and −2. This one was taken as the lowest of those over part of the gap. It needn't be the stable one at a given Fermi level.", "definition": "The highest point of the lowest path that was found on which the guest can travel without end in at least one direction, counted from the defect's lowest form (a form is a relaxed local minimum), at a fixed charge and spin. As for diffusion in equilibrium, the path needn't pass through that form, though a guest that starts there has to get out of it first. The guest may take a host atom's site while that atom stays beside it (within 3.3 Å for the lowest form, unless the path has a lower one, and about 4.5 Å on the way, or 0.3 Å more in the larger cell). It leaves out the energy to form the defect, and any trapping at others.", "method": "Plane-wave PAW DFT in our DFT code, on the host's r²SCAN lattice, with the supercell fixed and all atoms free. Forms were relaxed from many starts and joined by climbing-image elastic bands, in r²SCAN at 420 eV, in 72 sites with one mean-value k-point. The search then went on from its low forms and hops in 270 sites with one mean-value k-point. In all it took 134 relaxations and 135 bands in r²SCAN. r²SCAN's barrier is from single points on the deciding structures, at 520 eV with 2×2×2 k-points. HSE06's adds to each of those the change from r²SCAN to HSE06 in the 72-site cell, where both relaxed the forms and the bands. HSE06 had no search of its own. The barrier has no spin polarisation. Single points at 420 eV, with the searches' k-points, then tested the lowest form and the highest saddle against r²SCAN's triplet and, if that lay under 2.5 eV above, against a start with opposite spins. Warnings about magnetism can come from those. A charged cell has a uniform background, and no correction, which would nearly cancel in a barrier. There is no zero-point, thermal, spin–orbit or added dispersion term.", "known_errors": "Against measured barriers of interstitials, r²SCAN missed 13 in covalent semiconductors, mostly silicon, by 0.11 eV on average (at worst 0.75 too low); 5 of H, Li and He in TiO₂, SnO₂ and In₂O₃ by 0.42 eV on average (at worst 1.15 too low); and 10 loosely measured ones, most in nitrides, by 0.43 eV on average (at worst 1.15 too low). HSE06 did about as well. None was of a halogen or in HfO₂, ZrO₂ or Al₂O₃, and a measured barrier can include trapping or be along a harder direction. The search can miss a lower form or path. A second one, with other random starts and twice the effort, moved 3 of 97 barriers by over 0.1 eV. VASP, on the same structures, came within 0.02 eV of 18 r²SCAN barriers of closed-shell defects in hosts with a gap, on average, and 0.11 at worst.", "doubts": ["Some of these results are doubtful; see the notes after them."], "migration_barrier_eV": {"r2SCAN": null, "HSE06": null}, "why_null": {"r2SCAN": "In r²SCAN, at the lowest form, electrons have spread into the host's conduction band, so the defect doesn't hold this charge there.", "HSE06": "In r²SCAN, at the lowest form, electrons have spread into the host's conduction band, so the defect doesn't hold this charge there."}, "path": {"about": "Structures and energies here are r²SCAN's as relaxed, before the final single points, and energies count from form A. A letter stands for all of a form's copies by symmetry, and a hop may be taken either way. Up to five of the lowest forms are listed, with those on the path. Other atoms than those named may lie well off their sites.", "forms": {"A": {"r2SCAN_energy_eV": 0.0, "is": "S 0.6 Å from a site of Ti, with a displaced Ti atom 2.4 Å from it. Nearest to the guest are 3 O at 1.52 Å."}, "B": {"r2SCAN_energy_eV": 0.33, "is": "S 0.9 Å from a site of Ti, with a displaced Ti atom 2.5 Å from it. Nearest to the guest are 2 O at 1.57 to 1.58 Å."}, "C": {"r2SCAN_energy_eV": 1.01, "is": "S 0.6 Å from a site of Ti, with a displaced Ti atom 2.9 Å from it. Nearest to the guest are 3 O at 1.55 to 1.56 Å."}, "D": {"r2SCAN_energy_eV": 1.04, "is": "S 0.6 Å from a site of Ti, with a displaced Ti atom 3.0 Å from it. Nearest to the guest are 3 O at 1.54 to 1.58 Å."}, "E": {"r2SCAN_energy_eV": 1.05, "is": "S between the sites, with a displaced Ti atom 2.6 Å from it. Nearest to the guest are 2 O at 1.54 to 1.58 Å."}, "F": {"r2SCAN_energy_eV": 1.12, "is": "S between the sites, with a displaced Ti atom 3.6 Å from it. Nearest to the guest are 2 O at 1.58 Å."}, "G": {"r2SCAN_energy_eV": 1.15, "is": "S between the sites. Nearest to the guest are 2 O at 1.57 to 1.58 Å."}, "H": {"r2SCAN_energy_eV": 1.41, "is": "S between the sites. Nearest to the guest are 2 O at 1.62 to 1.68 Å and 1 O at 1.92 Å."}}, "hops": [{"hop": 1, "between": ["B", "A"], "largest_moves": "O by 0.8 Å", "r2SCAN_energies_along_it_eV": [0.33, 0.46, 1.11, 0.21, 0.0]}, {"hop": 2, "between": ["F", "B"], "largest_moves": "S by 0.9 Å", "r2SCAN_energies_along_it_eV": [1.12, 1.2, 1.41, 0.55, 0.33]}, {"hop": 3, "between": ["G", "F"], "largest_moves": "Ti by 1.4 Å and S by 0.6 Å", "r2SCAN_energies_along_it_eV": [1.15, 1.29, 1.3, 1.37, 1.11]}, {"hop": 4, "between": ["G", "H"], "largest_moves": "S by 1.1 Å, O by 0.9 Å and O by 0.9 Å", "r2SCAN_energies_along_it_eV": [1.15, 1.32, 1.5, 1.66, 1.46, 1.41], "is_the_highest": true}, {"hop": 5, "between": ["H", "G"], "largest_moves": "S by 1.1 Å", "r2SCAN_energies_along_it_eV": [1.41, 1.57, 1.55, 1.32, 1.15]}], "a_sequence_of_hops_that_repeats": [1, 2, 3, 4, 5, 3, 2, 1], "at_the_highest_saddle": "Nearest to the guest are 2 O at 1.65 to 1.67 Å and 1 O at 2.03 Å."}, "r2SCAN_as_relaxed_by_sites_in_the_supercell_eV": {"72": 1.47, "270": 1.66, "72, for the larger cell's form and saddle": 1.51}, "structures": {"about": "The cells are the host's r²SCAN ones. The atoms are those within 4.5 Å of the guest, in Å from it, as r²SCAN relaxed them. The saddle needn't lie beside the lowest form.", "space_group": "P4_2/mnm (136)", "conventional_cell_ang": [[4.597, 0.0, 0.0], [0.0, 4.597, 0.0], [0.0, 0.0, 2.953]], "supercell_ang": [[13.791, 0.0, 0.0], [0.0, 13.791, 0.0], [0.0, 0.0, 14.767]], "lowest_form": ["S 0.00 0.00 0.00", "O -0.40 -0.73 -1.27", "O -0.40 -0.73 1.27", "O -0.79 1.30 0.00", "Ti 2.42 0.19 0.00", "O 1.77 0.96 -1.58", "O 1.77 0.96 1.58", "O 2.02 -1.58 0.00", "O -2.65 -1.40 0.00", "Ti 0.74 0.12 3.05", "Ti 0.75 0.13 -3.05", "O -0.78 -3.16 0.00", "Ti -1.80 -2.38 1.47", "Ti -1.80 -2.38 -1.48", "O -0.73 1.45 2.93", "O -0.73 1.45 -2.93", "Ti -1.76 2.42 1.58", "Ti -1.76 2.42 -1.58", "O -3.07 0.95 -1.47", "O -3.08 0.95 1.47", "O 1.99 -1.40 2.92", "O 1.99 -1.40 -2.92", "O 2.03 3.29 0.00", "Ti -3.99 0.02 0.00", "O -0.28 3.73 -1.47", "O -0.28 3.73 1.47", "O -2.53 3.22 0.00", "O 3.81 1.51 0.00", "O -2.57 -1.35 -2.93", "O -2.57 -1.35 2.93", "Ti 2.97 -2.44 -1.52", "Ti 2.97 -2.44 1.51", "Ti 2.95 2.60 1.55", "Ti 2.95 2.60 -1.55", "O 1.56 -3.71 -1.48", "O 1.56 -3.72 1.48", "O -0.75 -3.11 2.92", "O -0.75 -3.11 -2.92", "O 4.14 -0.73 -1.38", "O 4.14 -0.73 1.39", "O -0.25 -0.83 -4.40", "O -0.25 -0.83 4.40"], "highest_saddle": ["S 0.00 0.00 0.00", "O 1.00 -0.54 -1.19", "O -0.98 -1.34 0.08", "O 0.97 1.79 0.03", "Ti -2.40 0.39 0.03", "O -1.44 1.18 1.59", "Ti 2.49 0.26 0.22", "O 1.61 -0.89 1.77", "O -1.59 1.31 -1.56", "Ti -0.05 -2.42 -1.46", "Ti 0.07 -2.31 1.70", "Ti 0.00 2.74 -1.42", "O 0.90 -2.99 0.09", "Ti 0.01 2.69 1.60", "O -0.95 -1.23 -2.83", "O -0.87 -1.20 3.00", "O 0.87 1.67 -2.84", "O 0.87 1.61 3.02", "O -3.23 -0.65 -1.38", "O -0.94 3.45 0.10", "O 3.16 1.07 -1.36", "O -3.22 -0.64 1.54", "Ti -2.32 0.26 -2.87", "Ti 2.29 0.38 -2.94", "Ti -2.26 0.19 3.00", "O 3.19 1.14 1.63", "Ti 2.22 0.16 3.09", "O 3.68 -1.17 0.09", "O -1.44 -3.57 -1.38", "O -3.74 1.67 0.09", "O -1.40 -3.53 1.58", "O 0.91 -2.97 -2.90", "O 1.36 4.01 -1.39", "O 0.86 -3.06 3.14", "O 1.38 3.97 1.58"]}, "notes_on_the_results": {"doubts": ["At the lowest form or the saddle a carrier is only weakly bound, and spreads over much of the supercell.", "At the lowest form the closed shell isn't the lowest electronic state. With opposite spins free to part, and no net moment, a single point is lower in r²SCAN by 0.03 eV; in HSE06, on r²SCAN's structure in the smaller cell, by 0.19 eV. In r²SCAN a state with two unpaired electrons is 0.04 eV lower than the closed shell. The barrier as calculated is the closed shell's, and so may be too low.", "In r²SCAN a state with 2 unpaired electrons is lower at the lowest form or the saddle, and no path was calculated in it. So this barrier may be an excited spin's."]}, "warnings_in_any_run_including_those_set_aside": {"cutoff_below_recommended": "The cutoff of 420 eV is below the recommended 500 eV.", "neb_end_point": "The last end point has a residual force of 0.0605 eV/Å, so the barrier from this end point is underestimated.", "barrier_in_doubt": "The path is highest at an end point, so it has no barrier, to the accuracy of force_tolerance.", "changed_orbitals": "An atom's p, d or f electrons moved to other orbitals or atoms between two SCF runs.", "lost_moment": "An atom or the cell lost its initial magnetic moment.", "changed_order": "The magnetic order differs from the initial order or from that of an earlier SCF run.", "gap_may_close": "The band gap may be spurious or overestimated because this calculation uses exact exchange with too few k-points.", "excitonic_instability": "This calculation may have missed a lower-energy state that has a band gap or unpaired electrons."}, "run_times": ["a first look at one charge, with several r²SCAN relaxations side by side, in our DFT code (73 atoms): 208 s on 16 vCPUs (AMD EPYC).", "a stretch of the search, which is many r²SCAN relaxations and elastic bands, in our DFT code, 6 runs (73 to 271 atoms): 2,231 to 7,625 s each on 16 vCPUs (AMD EPYC).", "r²SCAN single point, in our DFT code, 2 runs (73 atoms): 15 to 21 s each on 16 vCPUs (AMD EPYC).", "r²SCAN single point, at the higher cutoff and on the finer mesh, in our DFT code, 5 runs (271 atoms): 316 to 380 s each on 16 vCPUs (AMD EPYC).", "relaxations in r²SCAN and then in HSE06, in our DFT code (73 atoms): 164 s on 16 vCPUs (AMD EPYC).", "elastic bands in r²SCAN and then in HSE06, with their ends' relaxations, in our DFT code, 4 runs (73 atoms): 430 to 643 s each on 16 vCPUs (AMD EPYC).", "HSE06 single point, in our DFT code (73 atoms): 40 s on 16 vCPUs (AMD EPYC).", "r²SCAN single points that test a closed shell against spin-polarised states, in our DFT code (271 atoms): 908 s on 16 vCPUs (AMD EPYC).", "r²SCAN and HSE06 single points that test a closed shell against spin-polarised states, in our DFT code, 2 runs (73 atoms): 325 to 368 s each on 16 vCPUs (AMD EPYC)."]}